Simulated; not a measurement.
{"formula": "C10H12CdO8", "space_group": "C2/c", "property": "relaxed structure and formation energy", "method": {"name": "r²SCAN+rVV10", "program": "dft", "known_error": "On molecular and organic crystals with hydrogen in our tests, none with a Hubbard U, it put 14 formation energies 0.1 eV per atom below their measured enthalpies, and made volumes 5% too small, on average. Its competing phases and elements may have used any of our builds. Put on one zero, their energies agreed within 0.13 meV per atom in nine of ten, but about one magnetic run in fifty ended in another state."}, "notes": ["The hull is built from a list of measured and predicted phases of these elements, in the same method. Most of those were relaxed by a learned potential and then loosely by DFT, which in a few left the potential's cell as it was.", "The formation energy leaves out zero-point energy, which matters with so much hydrogen.", "An organic compound can lie far above the hull and still keep, since its bonds change only over high barriers.", "The groups are judged by their atoms' distances, and leave out bonds to metals.", "A label such as H1 counts that element's sites, in the structure's order.", "The formation energy is relative to hcp Cd, H₂ molecules, graphite and O₂ molecules.", "Our list of phases has no other structure of this formula, so none was compared.", "The gap in r²SCAN+rVV10 is typically 20 to 30% too narrow, by our tests."], "values": {"formation_energy_eV_per_atom": -0.614, "energy_above_hull_meV_per_atom": 174, "cohesive_energy_eV_per_atom": 4.78, "band_gap_eV": 3.68, "gap_is_direct": true, "least_direct_gap_eV": 3.68, "density_g_per_cm3": 2.21, "volume_Å3_per_atom": 9.03, "magnetic_order": "none", "covalent_groups_of_non_metals_per_formula_unit": {"C10H8O6": 1, "H2O": 2}, "dimensions_of_bonding": 1, "is_polar": false, "nearest_neighbours_Å": {"H–O": 0.98, "H–C": 1.08, "C–O": 1.26, "Cd–O": 2.2}, "neighbours": {"Cd": "6 O (2 at 2.20, 2 at 2.35 and 2 at 2.39 Å)", "H1, H3, H5 and H6": "1 C at 1.08 to 1.10 Å", "H2 and H4": "1 O at 0.98 to 0.99 Å, facing 1 O at 1.68 Å (O–H···O 165 to 170°)", "C1": "2 O at 1.26 and 1.27 Å (122° apart) and 1 C at 1.51 Å", "C2 and C3": "1 H at 1.08 Å and 2 C at 1.39 to 1.40 Å (C–C–C 120 to 121°)", "C4": "1 O at 1.37 Å and 2 C at 1.39 and 1.40 Å", "C5": "2 H at 1.10 Å (108° apart), 1 O at 1.41 Å and 1 C at 1.51 Å (O–C–C 111°)", "O1 and O4": "1 C at 1.26 to 1.27 Å and 1 Cd at 2.35 to 2.39 Å (C–O–Cd 90 to 92°)", "O2": "2 H at 0.98 and 0.99 Å (110° apart) and 1 Cd at 2.20 Å", "O3": "2 C at 1.37 and 1.41 Å (116° apart)"}, "lowest_mixture_of_other_formulas": [{"formula": "H2O", "space_group": "R-3", "share_of_atoms": 0.532, "formation_energy_eV_per_atom": -1.067, "structure_is_from": "the Materials Project"}, {"formula": "C", "share_of_atoms": 0.306}, {"formula": "CdCO3", "space_group": "R-3c", "share_of_atoms": 0.081, "formation_energy_eV_per_atom": -1.547, "structure_is_from": "the Materials Project"}, {"formula": "Cd(OH)2", "space_group": "Cm", "share_of_atoms": 0.081, "formation_energy_eV_per_atom": -1.19, "structure_is_from": "the Materials Project"}], "energy_above_that_mixture_meV_per_atom": 174}, "structure": {"cell": {"a": 11.774, "b": 5.361, "c": 17.832, "beta": 95.59}, "sites": [["Cd", "4e", 0, 0.1881, 0.25], ["H", "8f", 0.04, 0.2074, 0.4875], ["H", "8f", 0.0537, 0.2239, 0.6671], ["H", "8f", 0.1308, 0.5233, 0.5724], ["H", "8f", 0.1769, 0.1098, 0.6958], ["H", "8f", 0.2328, 0.1322, 0.0886], ["H", "8f", 0.2528, 0.1829, 0.8287], ["C", "8f", 0.1312, 0.4751, 0.8322], ["C", "8f", 0.132, 0.227, 0.493], ["C", "8f", 0.1841, 0.4067, 0.5408], ["C", "8f", 0.1971, 0.0696, 0.4521], ["C", "8f", 0.2052, 0.2749, 0.8708], ["O", "8f", 0.0257, 0.4857, 0.8382], ["O", "8f", 0.095, 0.0713, 0.684], ["O", "8f", 0.1379, 0.1021, 0.9067], ["O", "8f", 0.1803, 0.3675, 0.2932]], "relaxed_in": "r²SCAN+rVV10", "before_relaxation": {"source": "a measured one from the Crystallography Open Database", "space_group": "C2/c", "cell": {"a": 11.751, "b": 5.51, "c": 18.277, "beta": 96.14}, "sites": [["Cd", "4e", 0, 0.2297, 0.25], ["H", "8f", 0.0541, 0.2031, 0.4882], ["H", "8f", 0.058, 0.161, 0.669], ["H", "8f", 0.1393, 0.4942, 0.5673], ["H", "8f", 0.1648, 0.071, 0.696], ["H", "8f", 0.2394, 0.1644, 0.0913], ["H", "8f", 0.2465, 0.1742, 0.8375], ["C", "8f", 0.1306, 0.4517, 0.8336], ["C", "8f", 0.1332, 0.2213, 0.493], ["C", "8f", 0.1841, 0.3967, 0.5403], ["C", "8f", 0.198, 0.0742, 0.4531], ["C", "8f", 0.2051, 0.2597, 0.8728], ["O", "8f", 0.025, 0.4601, 0.8382], ["O", "8f", 0.0931, 0.0465, 0.6934], ["O", "8f", 0.1388, 0.0932, 0.9084], ["O", "8f", 0.1785, 0.3997, 0.2952]]}}, "measured": ["Measured at 295 K: a = 11.751 Å, b = 5.510 Å, c = 18.277 Å and β = 96.14° (Gao et al., Acta Crystallographica E, 2005; COD 2205352). The relaxed volume is 4.8% smaller. In the measured cell, the relaxed fractional coordinates put every atom but H within 0.23 Å of its measured place, and every H within 0.36 Å. A measured place of H is often rough, above all where it was found with X-rays, which hardly see H and put it too near the atom that it is bonded to."], "notes_on_the_results": {"notes": ["DFT reaches this structure both by itself and after a learned potential has taken the relaxation's first steps. No distortion of lower symmetry was looked for, except any that an order of spins or orbitals brings, so the crystal may be unstable against one.", "The strongest bonds, judged by their lengths, form chains, and the shortest contact between those is H–O at 1.68 Å. Between atoms other than H it is O–O at 2.65 Å.", "No moments survive from a start with parallel spins.", "The band gap is direct, at the zone-boundary point k = (0.5, 0.5, −0.5). Here k is in the reciprocal axes of the conventional cell."]}, "run_times": {"relaxation_and_ground_state": ["The learned potential PET-MAD, first guess at the structure, which DFT may not use (62 atoms): 43 s on 4 vCPUs (AMD EPYC).", "r²SCAN+rVV10 single point, 2 runs (62 atoms, 15 k-points, spin-polarised): 10 to 14 s each on 16 vCPUs (AMD EPYC).", "r²SCAN+rVV10 relaxation, 4 runs (62 atoms): from 23 s (12 k-points, 8 steps) to 34 s (15 k-points, 14 steps) on 16 vCPUs (AMD EPYC), summing to 1.9 min.", "r²SCAN+rVV10 single point with band energies, 2 runs (62 atoms, 15 k-points): 13 s (bands at 33 k-points) and 22 s (bands at 64 k-points) on 16 vCPUs (AMD EPYC).", "Together these used 49 vCPU-minutes."]}}